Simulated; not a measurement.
{"material": "amorphous Ta₄₅Nb₃₁Hf₁₈Al₆ oxide", "family": "amorphous high-κ oxides", "design": {"base": "Ta", "second": "Al", "second_percent": 6, "third": "Nb", "third_percent": 31, "fourth": "Hf", "fourth_percent": 18, "nitrogen": 0}, "nominal_atomic_percent": {"Al": 1.79, "Hf": 5.37, "Nb": 9.25, "O": 70.15, "Ta": 13.43}, "method": "The learned potential PET-MAD-S 1.6 cooled 6 melts of about 98 atoms (starting temperature 4000 to 4500 K) at 88 to 99 K/ps, with its pressure corrected to DFT's, to 45% of their starting temperature, and then to 300 K in a few ps. r²SCAN+rVV10 then relaxed each glass's atoms and volume at 0 K. Springs kept the hot anions from pairing. So fast a quench leaves more disorder than a real glass has, and the composition may really crystallise or unmix. VASP then calculated the cells in r²SCAN+rVV10 at one k-point, without spin. A cell counts as relaxed if no force is over 0.15 eV/Å. A learned potential proposes how the ions follow a strain or a field, and directions in which it slides are pinned. That can leave one cell's modulus a fifth too high. The moduli are Voigt's averages, an upper bound. Neighbours are counted within 1.32 times the cation's usual distance to its three nearest anions, and their means are over the cations. The mean bond length averages each kind of bond's median. The formation energy is from the elements' crystals and molecules, whose runs had their own cutoff and k-meshes, with no correction. The electrons' responses are plain r²SCAN's. The spectrum is of independent electrons on a finer mesh, with the empty bands raised by HSE06's shift. Tauc's line is fitted where α is 30,000 to 200,000 per cm, and no gap is given where it ends well below the cells' lowest transitions. The index is at 633 nm, from ε∞ in a finite field, with that spectrum's dispersion.", "check_against_measurements": {"summary": "Against measurements on dense films and bulk glasses of oxides and oxynitrides, this method's mean error, and its root-mean-square error in a change, were: density 1% low and 5% (45 cases); Young's modulus 18% low and 21% (29 cases); index 1% high and 3% (34 cases); dielectric constant κ 3% low and 37% (76 cases); Tauc gap 13% low and 23% (31 cases, and 1 with no value). Over amorphous materials of all sorts, they were 1% high and 2% for 50 bond lengths, and 1% high and 13% for 53 coordination numbers. No formation energy or thermal conductivity was compared.", "properties": {"density": {"bar": "met", "least_change_taken_as_resolved": "12%"}, "Young's modulus": {"bar": "missed, with an error in a change of 21% (23% among films), against a bar of 11% and 64% for predicting no change", "least_change_taken_as_resolved": "26%"}, "refractive index": {"bar": "missed, with an error in a change of 4.1% among films, against a bar of 3.5% and 19% for predicting no change", "least_change_taken_as_resolved": "7%"}, "dielectric constant κ": {"bar": "missed, with an error in a change of 37% (45% among films), against a bar of 15% and 90% for predicting no change", "least_change_taken_as_resolved": "57%"}, "Tauc gap": {"bar": "missed, with an error in a change of 23%, against a bar of 9% and 39% for predicting no change", "least_change_taken_as_resolved": "26%"}, "mean bond length": {"bar": "missed, with an error in a change of 2.7% among films, against a bar of 2% and 22% for predicting no change", "least_change_taken_as_resolved": "4%"}, "mean coordination number": {"bar": "missed, with an error in a change of 13% (15% among films), against a bar of 10% and 69% for predicting no change", "least_change_taken_as_resolved": "17%"}}}, "density_g_per_cm3": {"mean": 6.583, "standard_error": 0.097, "cells": 6}, "youngs_modulus_gpa": {"mean": 93.357, "standard_error": 2.529, "cells": 6}, "refractive_index": {"mean": 2.111, "standard_error": 0.022, "cells": 4}, "static_dielectric_constant": {"mean": 19.351, "standard_error": 1.146, "cells": 4}, "tauc_gap_ev": {"mean": 4.37, "standard_error": 0.037, "cells": 4}, "mean_coordination": {"mean": 5.699, "standard_error": 0.041, "cells": 6}, "mean_bond_length_angstrom": {"mean": 1.985, "standard_error": 0.003, "cells": 6}, "formation_energy_ev_per_atom": {"mean": -3.088, "standard_error": 0.003, "cells": 6}, "reuss_lower_bound_on_youngs_modulus_gpa": 84.103, "neighbours": {"Al": {"O": {"number": 4.636, "median_distance_angstrom": 1.817}}, "Hf": {"O": {"number": 6.188, "median_distance_angstrom": 2.098}}, "Nb": {"O": {"number": 5.685, "median_distance_angstrom": 1.981}}, "O": {"Al": {"number": 0.123, "median_distance_angstrom": 1.817}, "Hf": {"number": 0.479, "median_distance_angstrom": 2.098}, "Nb": {"number": 0.743, "median_distance_angstrom": 1.981}, "Ta": {"number": 1.082, "median_distance_angstrom": 1.958}}, "Ta": {"O": {"number": 5.658, "median_distance_angstrom": 1.958}}}, "spectrum": {"note": "Near and below the gap it includes the defect states that so fast a quench leaves.", "photon_energy_ev": [3.4, 3.9, 4.4, 4.9, 5.4, 5.9, 6.4, 6.9, 7.4], "epsilon_2": [0.0, 0.0, 0.012, 0.662, 2.168, 3.837, 4.815, 5.211, 5.157]}, "notes_on_the_results": {"remarks": ["HSE06's highest filled and lowest empty levels at Γ, which may be a defect's, lie 4.43, 4.58, 4.36, 4.57 eV apart in the cells. It puts the six levels on each side of the gap 1.08 eV further apart, on average, than r²SCAN does.", "Tauc's line is fitted to the cells' mean r²SCAN spectrum of independent electrons, raised by that much, where α is 30,000 to 200,000 cm⁻¹. α first reaches 10,000 cm⁻¹ at 4.60 eV and 100,000 cm⁻¹ at 5.10 eV.", "The cells' own indices are 2.159, 2.060, 2.135, 2.090, and those cells' mean density is 6.624 g/cm³."]}, "run_times": ["melt and quench on the learned potential PET-MAD-S 1.6 (with VASP's single points, to correct its pressure), 6 runs (97 to 101 atoms): 6,293 to 7,910 s each on 4 vCPUs (AMD EPYC).", "r²SCAN+rVV10 relaxation in VASP, 6 runs (97 to 101 atoms): 368 to 1,012 s each on 16 vCPUs (AMD EPYC, Intel Xeon).", "r²SCAN response to a field in VASP, 4 runs (97 to 101 atoms): 1,106 to 3,997 s each on 16 vCPUs (AMD EPYC, Intel Xeon).", "r²SCAN+rVV10 force constants in VASP, 4 runs (97 to 101 atoms): 606 to 1,126 s each on 16 vCPUs (AMD EPYC).", "r²SCAN+rVV10 elastic constants in VASP, 6 runs (97 to 101 atoms): 772 to 1,915 s each on 16 vCPUs (AMD EPYC, Intel Xeon).", "HSE06 levels in VASP, 4 runs (97 to 101 atoms): 238 to 292 s each on 16 vCPUs (AMD EPYC, Intel Xeon).", "r²SCAN optical spectrum in VASP, 4 runs (97 to 101 atoms): 566 to 871 s each on 16 vCPUs (AMD EPYC, Intel Xeon)."]}